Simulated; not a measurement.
{"material": "amorphous Ti₄₈La₃₅Hf₁₇ oxide", "family": "optical oxide films and glasses", "design": {"base": "Ti", "second": "Hf", "second_percent": 17, "third": "La", "third_percent": 35, "fourth": null, "fourth_percent": 0}, "nominal_atomic_percent": {"Hf": 6.02, "La": 12.39, "O": 64.6, "Ti": 16.99}, "method": "One cell of this glass, which learned potentials quenched from the melt and DFT then relaxed. One cell's values scatter about the glass's. Springs kept the hot anions from pairing. So fast a quench leaves more disorder than a real glass has, and the composition may really crystallise or unmix. VASP then calculated the cells in r²SCAN+rVV10 at one k-point, without spin. A cell counts as relaxed if no force is over 0.15 eV/Å. A learned potential proposes how the ions follow a strain or a field, and directions in which it slides are pinned. That can leave one cell's modulus a fifth too high. The moduli are Voigt's averages, an upper bound. Neighbours are counted within 1.32 times the cation's usual distance to its three nearest anions, and their means are over the cations. The mean bond length averages each kind of bond's median. The formation energy is from the elements' crystals and molecules, whose runs had their own cutoff and k-meshes, with no correction. The electrons' responses are plain r²SCAN's. The spectrum is of independent electrons on a finer mesh, with the empty bands raised by HSE06's shift. Tauc's line is fitted where α is 30,000 to 200,000 per cm, and no gap is given where it ends well below the cells' lowest transitions. The index is at 633 nm, from ε∞ in a finite field, with that spectrum's dispersion.", "check_against_measurements": {"summary": "Against measurements on dense films and bulk glasses of oxides and oxynitrides, this method's mean error, and its root-mean-square error in a change, were: density 1% low and 5% (45 cases); Young's modulus 18% low and 21% (29 cases); index 1% high and 3% (34 cases); dielectric constant κ 3% low and 37% (76 cases); Tauc gap 13% low and 23% (31 cases, and 1 with no value). Over amorphous materials of all sorts, they were 1% high and 2% for 50 bond lengths, and 1% high and 13% for 53 coordination numbers. No formation energy or thermal conductivity was compared.", "properties": {"density": {"bar": "met", "least_change_taken_as_resolved": "12%"}, "Young's modulus": {"bar": "missed, with an error in a change of 21% (23% among films), against a bar of 11% and 64% for predicting no change", "least_change_taken_as_resolved": "26%"}, "refractive index": {"bar": "missed, with an error in a change of 4.1% among films, against a bar of 3.5% and 19% for predicting no change", "least_change_taken_as_resolved": "7%"}, "dielectric constant κ": {"bar": "missed, with an error in a change of 37% (45% among films), against a bar of 15% and 90% for predicting no change", "least_change_taken_as_resolved": "57%"}, "Tauc gap": {"bar": "missed, with an error in a change of 23%, against a bar of 9% and 39% for predicting no change", "least_change_taken_as_resolved": "26%"}, "mean bond length": {"bar": "missed, with an error in a change of 2.7% among films, against a bar of 2% and 22% for predicting no change", "least_change_taken_as_resolved": "4%"}, "mean coordination number": {"bar": "missed, with an error in a change of 13% (15% among films), against a bar of 10% and 69% for predicting no change", "least_change_taken_as_resolved": "17%"}}}, "known_limit": "In the comparison with measurements, five of nine films with much La or Zr had a calculated κ of 1.6 to 1.8 times the measured one, though two of LaLuO₃ had a third too little. So a rise in κ that comes from adding either may not be real.", "atoms_in_the_cell": {"Hf": 6, "La": 12, "O": 64, "Ti": 17}, "density_g_per_cm3": 5.789, "youngs_modulus_gpa": 106.498, "mean_coordination": 6.314, "mean_bond_length_angstrom": 2.195, "formation_energy_ev_per_atom": -3.579, "bulk_modulus_gpa": 105.475, "shear_modulus_gpa": 39.985, "failures": [], "structure_from_the_learned_potential": {"cubic_cell_side_angstrom": 10.978, "positions_angstrom": {"Hf": [[8.545, 10.201, 6.89], [4.003, 2.593, 6.694], [6.456, 8.194, 4.793], [1.646, 7.54, 7.327], [1.902, 2.576, 3.361], [8.918, 2.736, 6.689]], "La": [[3.351, 10.134, 4.153], [8.794, 7.475, 1.808], [5.239, 2.885, 2.051], [6.455, 1.513, 9.621], [10.05, 0.553, 1.416], [1.338, 8.441, 1.073], [5.538, 7.731, 0.789], [2.249, 2.277, 9.586], [7.37, 5.589, 9.325], [4.005, 5.761, 4.471], [9.234, 6.271, 5.889], [4.271, 9.955, 8.061]], "O": [[4.308, 6.342, 2.146], [5.319, 6.506, 9.639], [3.426, 2.066, 0.489], [2.804, 0.909, 7.439], [3.525, 7.707, 8.124], [7.573, 9.865, 1.332], [6.344, 10.004, 9.671], [7.893, 4.504, 7.218], [6.88, 3.435, 10.84], [0.836, 4.242, 10.259], [5.652, 0.851, 0.9], [10.708, 1.969, 6.089], [8.707, 2.76, 2.055], [0.106, 1.594, 10.653], [9.946, 3.089, 8.569], [1.552, 5.974, 8.648], [9.927, 7.438, 3.81], [9.638, 6.427, 8.575], [2.817, 3.29, 5.037], [3.483, 4.738, 10.557], [5.99, 10.102, 4.109], [3.158, 4.05, 2.538], [4.692, 2.291, 8.524], [10.65, 6.834, 0.088], [8.993, 9.365, 8.685], [5.794, 4.136, 3.973], [2.172, 5.932, 5.966], [1.423, 6.031, 1.667], [10.525, 10.177, 6.017], [10.797, 1.823, 3.344], [0.712, 8.454, 8.966], [0.089, 7.701, 6.091], [6.543, 1.301, 3.302], [8.524, 0.73, 5.285], [10.049, 9.27, 0.242], [8.457, 1.125, 7.911], [9.375, 4.624, 10.605], [0.326, 0.463, 8.314], [4.536, 9.783, 1.891], [6.784, 2.444, 6.099], [1.496, 0.583, 4.889], [8.186, 8.505, 5.867], [7.901, 7.806, 10.463], [6.757, 7.771, 2.925], [0.537, 4.118, 4.338], [3.411, 1.288, 2.918], [8.639, 0.577, 10.422], [6.784, 6.213, 5.374], [2.283, 3.478, 7.493], [4.943, 4.447, 6.48], [6.519, 10.472, 6.676], [0.638, 3.489, 1.824], [4.612, 1.0, 5.52], [10.207, 10.18, 3.445], [7.217, 5.733, 1.043], [1.811, 10.675, 1.363], [3.514, 10.709, 10.104], [8.822, 3.868, 4.802], [1.551, 8.596, 3.576], [9.609, 5.129, 2.207], [4.493, 8.019, 5.065], [3.153, 7.312, 10.961], [2.222, 9.504, 6.637], [10.777, 4.71, 6.927]], "Ti": [[7.972, 9.694, 10.323], [10.142, 8.01, 9.672], [10.339, 0.664, 4.764], [3.502, 0.285, 0.878], [10.823, 4.928, 8.838], [8.201, 4.18, 0.941], [6.395, 0.786, 5.166], [10.013, 1.331, 9.235], [1.406, 4.281, 6.056], [6.54, 4.323, 5.612], [10.963, 8.73, 4.484], [6.222, 10.713, 2.254], [3.064, 5.391, 1.247], [0.102, 4.917, 0.843], [1.299, 0.148, 6.746], [9.939, 3.632, 3.335], [3.484, 6.338, 9.483]]}}, "structure_relaxed_by_dft": {"cubic_cell_side_angstrom": 10.949, "positions_angstrom": {"Hf": [[8.75, 10.168, 6.902], [4.02, 2.57, 6.677], [6.513, 8.341, 5.025], [1.729, 7.624, 7.269], [1.891, 2.512, 3.362], [8.887, 2.677, 6.607]], "La": [[3.355, 10.098, 4.173], [8.736, 7.543, 1.873], [5.206, 2.9, 2.154], [6.502, 1.598, 9.691], [10.242, 0.567, 1.262], [1.345, 8.42, 1.047], [5.52, 7.693, 0.88], [2.347, 2.482, 9.616], [7.407, 5.614, 9.335], [4.187, 5.941, 4.529], [9.249, 6.228, 5.841], [4.223, 10.137, 7.982]], "O": [[4.23, 6.351, 2.205], [5.317, 6.439, 9.671], [3.378, 2.099, 0.588], [2.506, 1.07, 7.476], [3.549, 7.794, 8.18], [7.463, 9.799, 1.3], [6.318, 10.085, 9.588], [7.896, 4.433, 7.215], [6.697, 3.497, 0.029], [0.729, 4.236, 10.167], [5.608, 0.885, 0.911], [10.665, 1.799, 6.049], [8.656, 2.747, 2.097], [0.296, 1.422, 10.331], [9.947, 3.025, 8.446], [1.575, 6.0, 8.57], [9.979, 7.299, 3.76], [9.645, 6.392, 8.513], [2.857, 3.187, 5.041], [3.366, 4.752, 10.545], [5.913, 10.093, 4.076], [3.109, 4.025, 2.572], [4.673, 2.033, 8.482], [10.561, 6.788, 0.08], [8.881, 9.219, 8.677], [5.853, 4.243, 4.003], [2.27, 5.993, 5.907], [1.363, 6.008, 1.635], [10.54, 10.051, 5.765], [10.767, 1.784, 3.27], [0.723, 8.422, 8.93], [0.167, 7.641, 6.032], [6.493, 1.301, 3.353], [8.502, 0.699, 5.232], [10.029, 9.245, 0.215], [8.291, 1.127, 7.853], [9.215, 4.525, 10.647], [10.743, 0.078, 7.987], [4.495, 9.758, 1.877], [6.703, 2.424, 6.026], [1.476, 0.607, 4.772], [8.388, 8.449, 5.885], [7.803, 7.786, 10.466], [6.78, 7.792, 3.144], [0.596, 4.023, 4.307], [3.476, 1.273, 2.977], [8.665, 0.59, 10.372], [6.71, 6.284, 5.561], [2.408, 3.629, 7.48], [4.934, 4.417, 6.535], [6.653, 10.207, 6.503], [0.588, 3.442, 1.742], [4.591, 0.791, 5.762], [10.175, 10.068, 3.269], [7.166, 5.81, 1.147], [1.745, 10.688, 1.423], [3.433, 10.709, 10.114], [8.839, 3.847, 4.788], [1.61, 8.523, 3.522], [9.565, 5.121, 2.227], [4.522, 8.135, 5.277], [3.176, 7.354, 0.007], [2.199, 9.58, 6.596], [10.838, 4.668, 6.816]], "Ti": [[7.889, 9.655, 10.285], [10.12, 8.002, 9.635], [10.264, 0.565, 4.577], [3.461, 0.303, 0.888], [10.908, 4.983, 8.671], [8.083, 4.211, 1.061], [6.405, 0.708, 5.19], [9.952, 1.284, 9.093], [1.543, 4.329, 5.981], [6.533, 4.353, 5.688], [0.033, 8.621, 4.404], [6.168, 10.704, 2.247], [2.999, 5.354, 1.309], [0.009, 4.906, 0.797], [1.152, 0.246, 6.639], [9.917, 3.605, 3.293], [3.509, 6.388, 9.48]]}}, "run_times": ["melt and quench on the learned potential PET-MAD-S 1.6 (with VASP's single points, to correct its pressure), 6 runs (96 to 104 atoms): 11,458 to 32,006 s each on 4 vCPUs (AMD EPYC).", "r²SCAN+rVV10 relaxation in VASP, 6 runs (96 to 104 atoms): 923 to 1,455 s each on 16 vCPUs (AMD EPYC, Intel Xeon).", "r²SCAN response to a field in VASP, 4 runs (96 to 99 atoms): 1,534 to 3,358 s each on 16 vCPUs (AMD EPYC, Intel Xeon).", "r²SCAN+rVV10 force constants in VASP, 4 runs (96 to 99 atoms): 723 to 1,663 s each on 16 vCPUs (AMD EPYC, Intel Xeon).", "r²SCAN+rVV10 elastic constants in VASP, 6 runs (96 to 104 atoms): 1,367 to 3,761 s each on 16 vCPUs (AMD EPYC, Intel Xeon).", "HSE06 levels in VASP, 4 runs (96 to 99 atoms): 433 to 484 s each on 16 vCPUs (AMD EPYC).", "r²SCAN optical spectrum in VASP, 4 runs (96 to 99 atoms): 701 to 1,302 s each on 16 vCPUs (AMD EPYC, Intel Xeon)."]}